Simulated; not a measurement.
{"formula": "PdB2O4", "space_group": "I-42d", "property": "band gap under pressure", "method": {"name": "r²SCAN, from cells of slightly less and more volume with the shape and atoms relaxed, at 0 K", "program": "dft", "known_error": "In our tests of r²SCAN on nine mostly stiff crystals without moments, the gap's dE/d ln V was on average 1.0 eV from the measured one and its dE/dP 7 meV per GPa, though a soft crystal's error per GPa can be many times that."}, "notes": ["The remaining notes are on the crystal's structure and ground state.", "In our tests on compounds of Rh, Ir, Pd, Pt or Au with oxygen or a halogen, the gap in r²SCAN was typically 30 to 50% narrower than HSE06's, which may itself be too wide."], "values": {"gap_slope_with_pressure_meV_per_GPa": 15.2, "gap_slope_with_log_volume_eV": -3.11, "least_direct_gap_slope_with_log_volume_eV": -3.38, "hydrostatic_bulk_modulus_GPa": 204}, "structure": {"cell": {"a": 11.685, "c": 5.709}, "sites": [["Pd", "4a", 0, 0, 0], ["Pd", "8d", 0.4196, 0.25, 0.125], ["B", "8d", 0.9992, 0.25, 0.125], ["B", "16e", 0.1483, 0.6846, 0.4465], ["O", "8d", 0.2487, 0.25, 0.125], ["O", "8d", 0.5893, 0.25, 0.125], ["O", "16e", 0.0698, 0.6625, 0.248], ["O", "16e", 0.0736, 0.1872, 0.2913]], "relaxed_in": "r²SCAN", "starting_structure": "a measured one from the Crystallography Open Database"}, "ground_state": {"method": "r²SCAN", "program": "dft", "energy_above_hull_meV_per_atom": 0, "band_gap_eV": 1.22, "magnetic_order": "none"}, "notes_on_the_results": {"notes": ["With 2% less and more volume (steps of 0.02 in ln V), and the shape and atoms relaxed, the pressure changes by +4.26 and −3.92 GPa, which is a bulk modulus of 204 GPa. Each 1% of volume changes a by 0.31% and c by 0.38%.", "The r²SCAN gap changes by +63 meV when squeezed and by −62 meV when stretched, so dE/d ln V is −3.11 eV and dE/dP is 15.2 meV per GPa.", "The least direct gap changes by +68 meV when squeezed and by −67 meV when stretched, so its dE/d ln V is −3.38 eV and its dE/dP is 16.5 meV per GPa."]}, "run_times": {"this_property": ["r²SCAN relaxation in a fixed cell, 5 runs (42 atoms, 160 k-points): from 31 s (2 steps) to 58 s (5 steps) on 16 vCPUs (AMD EPYC), summing to 3.7 min.", "r²SCAN single point with band energies, 3 runs (42 atoms, 24 k-points, bands at 31 k-points): 21 to 23 s each on 16 vCPUs (AMD EPYC), summing to 67 s.", "Together these used 77 vCPU-minutes."]}}